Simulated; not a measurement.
{"formula": "Mn3Cr(PO4)4", "space_group": "Pm", "property": "piezoelectric response", "method": {"name": "r²SCAN+U (U = 1.7 eV on Mn and 1 eV on Cr), from the Berry phases and stresses of strained cells, the Born charges and the vibrations at Γ, at 0 K", "program": "dft", "known_error": "In our tests of r²SCAN on three crystals like wurtzite, d₃₃ was 2 to 20% from the measured one, and a soft crystal's coefficients, or those whose electrons' and atoms' parts largely cancel, can be much further off; none of those tests was on a magnet."}, "notes": ["The remaining notes are on the crystal's structure and ground state.", "In our tests on oxides, the gap in r²SCAN with a U missed measured ones by 0.5 eV on average, and was about as often too wide as too narrow.", "r²SCAN+U can choose the wrong magnetic order, or give one to a crystal that really has none."], "caution": "Some of these results are doubtful; see the notes after them.", "structure": {"cell": {"a": 4.769, "b": 5.852, "c": 9.665, "beta": 90.91}, "sites": [["Mn", "1a", 0, 0, 0], ["Mn", "1a", 0.338, 0, 0.4948], ["Mn", "1b", 0.4971, 0.5, 0.9334], ["Cr", "1b", 0.8627, 0.5, 0.441], ["P", "1a", 0.5194, 0, 0.8108], ["P", "1a", 0.8077, 0, 0.3094], ["P", "1b", 0.0307, 0.5, 0.1226], ["P", "1b", 0.3088, 0.5, 0.6231], ["O", "1a", 0.1268, 0, 0.3333], ["O", "1a", 0.2041, 0, 0.8362], ["O", "1a", 0.5638, 0, 0.6543], ["O", "1a", 0.7589, 0, 0.153], ["O", "1b", 0.0867, 0.5, 0.2772], ["O", "1b", 0.2509, 0.5, 0.7773], ["O", "1b", 0.6198, 0.5, 0.5995], ["O", "1b", 0.7131, 0.5, 0.0955], ["O", "2c", 0.1753, 0.2952, 0.0507], ["O", "2c", 0.1502, 0.2985, 0.5479], ["O", "2c", 0.6703, 0.2051, 0.8799], ["O", "2c", 0.6654, 0.2077, 0.3801]], "relaxed_in": "r²SCAN+U (U = 1.7 eV on Mn and 1 eV on Cr)", "starting_structure": "a calculated one from the Materials Project"}, "values": {"largest_longitudinal_e_C_per_m2": null, "largest_longitudinal_d_pC_per_N": null, "largest_shear_d_pC_per_N": null, "size_of_hydrostatic_d_pC_per_N": null, "largest_longitudinal_g_mV_m_per_N": null, "largest_thickness_coupling_k2_percent": null, "largest_shear_thickness_coupling_k2_percent": null, "largest_clamped_film_e31f_C_per_m2": null, "largest_harvesting_figure_GPa": null, "e_C_per_m2": null, "d_pC_per_N": null}, "ground_state": {"method": "r²SCAN+U", "program": "dft", "energy_above_hull_meV_per_atom": 23, "magnetic_order": "ferrimagnetic"}, "notes_on_the_results": {"notes": ["No reliable coefficients were found. A vibration at Γ is imaginary, at 35i cm⁻¹, so in r²SCAN+U the crystal would distort, unless zero-point motion or heat holds it. The response to a strain is given only at a minimum. That vibration's kinetic energy is 74% O and 18% P. Moving the atoms along the vibration at 35i cm⁻¹ would lower the space group to P1.", "The remaining notes are on the crystal's structure and ground state.", "In rougher runs, whose k-points may differ, another magnetic order lies only 2.3 meV per Mn or Cr atom above the one that is given, and has a gap in r²SCAN+U that is about 0.4 eV narrower."]}, "run_times": {"this_property": ["r²SCAN+U finite-difference Γ-point phonons with their ground state, 2 runs (24 atoms, spin-polarised): 32 min (80 k-points) and 1.9 h (320 k-points) on 16 vCPUs (Intel Xeon).", "r²SCAN+U single point with Berry-phase polarisation, 89 runs (24 atoms, 224 k-points, spin-polarised): 41 s to 3.7 min each on 16 vCPUs (Intel Xeon), summing to 2.4 h.", "HSE06 single point (24 atoms, 36 k-points, spin-polarised): 13 min on 16 vCPUs (Intel Xeon).", "HSE06 DFPT permittivity and Born charges with their ground state (24 atoms, 36 k-points, further k-points of its own for the field's response, spin-polarised): 12 min on 32 vCPUs (Intel Xeon).", "Together these used 88 vCPU-hours."]}}